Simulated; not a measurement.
{"formula": "Ag2HgSiTe2Se2", "space_group": "C2", "property": "surface energy and band edges", "of": {"face": "(0 0 1)", "terminations": ["Te, with Ag at 0.65 Å beneath it as cut", "Hg, with Te at 0.95 Å beneath it as cut"]}, "method": {"name": "r²SCAN+rVV10 on a slab", "program": "dft"}, "notes": ["The cut breaks 4.9 Ag–Te (2.76 Å), 2.5 Hg–Se (2.84 Å) and 2.5 Hg–Te (2.78 Å) bonds per nm², for the two new faces together.", "The slab's two sides differ, so its energy and stress are their means, and any pair of numbers is in the order of the terminations.", "The slab is bare and stoichiometric. A learned potential (PET-OMat) chose its cut.", "The values leave out spin–orbit coupling.", "The remaining notes are on the crystal's structure and ground state.", "r²SCAN+rVV10 puts Cu's and Ag's filled d levels too high, so such a compound's gap is typically 0.6 to 1.1 eV too narrow, and can close.", "With spin–orbit coupling a gap in r²SCAN+rVV10 is usually too narrow, so it needn't be nearer the real one than the gap without."], "caution": "Some of these results are doubtful; see the notes after them.", "values": {"mean_surface_energy_J_per_m2": null, "ionisation_energy_eV": null, "electron_affinity_eV": null}, "structure": {"cell": {"a": 13.377, "b": 6.056, "c": 6.024, "beta": 115.11}, "sites": [["Ag", "4c", 0.2454, 0, 0.292], ["Hg", "2a", 0, 0.609, 0], ["Si", "2b", 0, 0.0854, 0.5], ["Te", "4c", 0.1346, 0.8299, 0.8264], ["Se", "4c", 0.1062, 0.2772, 0.3553]], "relaxed_in": "r²SCAN+rVV10", "starting_structure": "a calculated one from the Open Quantum Materials Database", "slab": {"atoms": 64, "thickness_A": 21.8, "surface_cell": {"a": 6.06, "b": 13.38, "gamma": 90.0}}}, "ground_state": {"method": "r²SCAN+rVV10", "program": "dft", "energy_above_hull_meV_per_atom": 67, "magnetic_order": "none"}, "notes_on_the_results": {"notes": ["As cut, the slab has an electric field inside, from a polar cut or from charge that passes between its sides, and it wasn't relaxed. Another termination of this face needn't have one. Such a field tilts a slab's levels, and makes its energy depend on its thickness. So its figures are unreliable, and none is given as a value."], "on_the_method": {"known_error": "None applies, since it gives no value."}}, "run_times": {"this_property": ["The learned potential PET-OMat, first guess at the structure, which DFT may not use (8 atoms): 9 s on 4 vCPUs (AMD EPYC).", "The learned potential PET-OMat, screening and relaxations of candidate slabs, 3 runs (at most 128 atoms): from 78 s (1 face) to 6.8 min (15 faces) on 16 vCPUs (AMD EPYC), summing to 11 min.", "r²SCAN+rVV10 relaxation in a fixed cell, 9 runs (cell with vacuum): from 46 s (24 atoms, 16 k-points, 7 steps) to 2.5 min (64 atoms, 6 k-points, 9 steps) on 16 vCPUs (AMD EPYC), summing to 13 min.", "r²SCAN+rVV10 single point, 23 runs: from 21 s (24 atoms, 25 k-points, cell with vacuum) to 5.6 min (64 atoms, 40 k-points, cell with vacuum) on 16 vCPUs (AMD EPYC), summing to 34 min.", "r²SCAN+rVV10 single point, 3 runs: from 31 s (24 atoms, 9 k-points, cell with vacuum) to 41 s (8 atoms, 150 k-points) on 4 vCPUs (AMD EPYC), summing to 1.7 min.", "r²SCAN+rVV10 single point with band energies, 4 runs (cell with vacuum): from 51 s (32 atoms, 25 k-points, bands at 16 k-points) to 3.4 min (64 atoms, 12 k-points, bands at 17 k-points) on 16 vCPUs (AMD EPYC), summing to 8.5 min.", "r²SCAN+rVV10 single point with band energies, 2 runs (8 atoms, bands at 1 k-point): 19 s (75 k-points) and 22 s (100 k-points) on 4 vCPUs (AMD EPYC).", "HSE06 single point with band energies (8 atoms, 75 k-points, bands at 3 k-points): 33 s on 16 vCPUs (AMD EPYC).", "HSE06 single point (8 atoms, 75 k-points): 64 s on 16 vCPUs (AMD EPYC).", "HSE06 single point, 4 runs (cell with vacuum): from 68 s (24 atoms, 9 k-points) to 7.0 min (48 atoms, 6 k-points) on 16 vCPUs (AMD EPYC), summing to 17 min.", "Together these used 23 vCPU-hours.", "These runs were for 6 cuts of its faces together."]}}